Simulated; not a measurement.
{"formula": "Cd2SbAt", "space_group": "I-42d", "property": "refractive index and optical absorption", "method": {"name": "r²SCAN with spin–orbit coupling, by independent particles, with the shift that would give HSE06's gap without the coupling, and without excitons, local fields or phonons", "program": "dft", "known_error": "In our tests it missed 15 measured gaps of compounds of Tl, Pb or Bi by 0.4 eV on average, mostly too low, and eight refractive indices were 4% too high."}, "notes": ["Each transition is smeared by 0.1 eV, which limits how well an onset is placed.", "The remaining notes are on the crystal's structure and ground state.", "Nearly all the compounds of At from which the hull is built are copies of like elements' compounds, so a missing competing phase is likelier than usual.", "Spin–orbit coupling, left out unless a result names it, is strong in At. In our r²SCAN tests it raised four astatides' formation energies by 0.2 eV per At atom, lowered KAtF₄'s by as much, and narrowed the astatides' gaps by up to 0.9 eV.", "The ground state's two gaps alone don't show whether spin–orbit coupling has inverted the bands.", "Without spin–orbit coupling, a narrow gap in r²SCAN+rVV10 of a compound of Sb, Te, Hg or Tl can be too wide as well as too narrow.", "With spin–orbit coupling a gap in r²SCAN+rVV10 is usually too narrow, unless the bands are inverted, so it needn't be nearer the real one than the gap without."], "caution": "Some of these results are doubtful; see the notes after them.", "structure": {"cell": {"a": 6.679, "c": 13.741}, "sites": [["Cd", "8d", 0.1956, 0.25, 0.125], ["Sb", "4a", 0, 0, 0], ["At", "4b", 0, 0, 0.5]], "relaxed_in": "r²SCAN+rVV10", "starting_structure": "a guess, made by putting other elements into another crystal's structure, with its cell estimated from like compounds, by learned potentials and a fit to DFT's volumes"}, "values": {"refractive_index_at_long_wavelengths": 3.0, "electronic_permittivity": 9.01, "refractive_index_at_589_nm": 3.51, "refractive_index_at_589_nm_by_polarisation": {"across c": 3.4, "along c": 3.73}, "birefringence_at_long_wavelengths": 0.041, "birefringence_at_589_nm": 0.337, "abbe_number": null, "onset_of_direct_absorption_at_1_per_μm_eV": 0.79, "onset_above_band_gap_eV": 0.2, "onset_of_direct_absorption_at_10_per_μm_eV": 2.11, "direct_absorption_at_589_nm_per_μm": 9.8, "efficiency_of_an_ideal_solar_cell_0.5_μm_thick_by_direct_absorption_percent": 16.7}, "ground_state": {"method": "r²SCAN+rVV10", "program": "dft", "energy_above_hull_meV_per_atom": 40, "magnetic_order": "none"}, "notes_on_the_results": {"notes": ["Every transition is moved up by 0.26 eV, which without the coupling would make the least direct gap 1.03 eV, as in HSE06. The coupling narrows r²SCAN's least direct gap by 0.44 eV, to 0.33 eV, which the shift makes 0.59 eV. It narrows r²SCAN's band gap by 0.43 eV, and the same change turns the 1.02 eV in HSE06 into 0.59 eV.", "Some polarisation reaches 1 per μm at 0.59 eV, and at 0.79 eV all of them do, a spread of 0.20 eV. By axis, it is first reached at 0.59 eV across c and 0.78 eV along c. In between, the strongest absorption falls back to 0.84 per μm, at 0.69 eV.", "Up to 8 eV, the mean ε₂, smoothed by 0.1 eV, has a peak of 10 at 4.4 eV.", "Light of 589 nm lies above the direct gap, so the index there is the real part of a complex one, which we haven't tested and which can change fast with the wavelength. The mean index rises by 0.0042 from 656 to 486 nm, for an Abbe number of 606.5, which doesn't count, since the crystal absorbs at or near those wavelengths.", "Sunlight (AM1.5G) offers 62.7 mA/cm² above the band gap of 0.59 eV, of which a film 500 nm thick on a mirror, with no reflection at its front, absorbs 56.7. With only the radiative loss of a perfect absorber with that gap, a film's efficiency would be 16.7%.", "Without the coupling, by the same functional and shift, absorption would reach 1 per μm at 1.14 eV, which is 0.12 eV above its band gap of 1.02 eV; at 589 nm the absorption would be 7.7 per μm and the index 3.32; a film's efficiency would be 28.8%."]}, "run_times": {"this_property": ["r²SCAN single point, 2 runs (8 atoms): 14 s (32 k-points) and 41 s (147 k-points) on 4 vCPUs (Intel Xeon).", "r²SCAN single point with band energies, 2 runs (8 atoms, 75 k-points): 35 s (bands at 12 k-points) and 90 s (bands at 62 k-points) on 4 vCPUs (Intel Xeon).", "HSE06 single point with band energies, 2 runs (8 atoms, 75 k-points): 79 s (bands at 1 k-point) and 2.0 min (bands at 3 k-points) on 16 vCPUs (Intel Xeon).", "r²SCAN+SOC single point with band energies (8 atoms, 75 k-points, with a search for the band edges over many further k-points): 3.2 min on 16 vCPUs (Intel Xeon).", "r²SCAN+SOC ground state and band symmetries (8 atoms, 4×4×4 k-mesh): 69 s on 16 vCPUs (Intel Xeon).", "r²SCAN+SOC single point with independent-particle optics (8 atoms, 147 k-points, 3,969-point k-mesh for the optics, 104 empty bands): 32 min on 32 vCPUs (Intel Xeon).", "r²SCAN single point with independent-particle optics (8 atoms, 147 k-points, 3,969-point k-mesh for the optics, 52 empty bands): 9.7 min on 16 vCPUs (Intel Xeon).", "r²SCAN single point with independent-particle optics (8 atoms, 147 k-points, 52 empty bands, k·p interpolation between the k-points): 18 min on 4 vCPUs (Intel Xeon).", "Together these used 23 vCPU-hours."]}}